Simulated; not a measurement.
{"title": "Diffusion of Be through CsCl-type RuSi, by Si vacancies", "series": ["Be in silicides, on a non-metal's site", "Guests in CsCl-type RuSi, on the Si site"], "method": "Plane-wave PAW DFT in our DFT code, in a neutral periodic cell of the ideal crystal, of fixed size, at 0 K, with no zero-point energy or spin–orbit coupling. The learned potential PET-OMat-S 1.0 proposed starting structures, and gives none of the values. r²SCAN relaxed them with quicker settings: a 2×2×2 k-mesh, a smearing of 0.2 eV, coarser grids, larger cores for a host's late metals, and plane waves that fade out around 390 eV. r²SCAN's energies are single points at those structures, on a 6×6×6 mesh (interpolated from a coarser one) with that cutoff at 450 eV and a search for lower electronic and magnetic states, and are extrapolated from a smearing of 0.1 eV to none. PBEsol, RPBE and optB86b-vdW gave single points on the coarse mesh, with spin only where r²SCAN has moments and with those structures stretched to each one's own lattice, and take r²SCAN's correction for the mesh.", "search": "The potential found 12 forms and tried 22 paths between them. r²SCAN then made 11 relaxations, screened the saddles that could matter by single points, and made 2 climbing-image elastic bands, from bent starts. No saddle's vibrations were calculated. The search allows one vacancy, within 5.3 Å of the guest, and at most one host atom on a wrong site, so it leaves out clusters of vacancies. This is diffusion through the perfect lattice, while in a real film grain boundaries are often much faster.", "definitions": "The migration barrier is the highest saddle of the lowest path found on which the guest can travel without end, over the defect's lowest form. The pair has to travel as a whole, so the vacancy must also get round the guest, or leave it and come back. A binding energy is positive where the two attract. The activation energies are the highest saddle over the lone guest on its site, with and without the cost of making the vacancy, and hold at low temperature while few guests are paired. But where a vacancy costs less than the binding energy, most guests on these sites are paired in equilibrium, so the one with equilibrium vacancies counts from the pair, and equals the migration barrier. Clusters aren't allowed for. A guest that prefers another sort of site has to pay that difference too. A removed host atom goes to a reservoir at either of two limits. Each is where the host meets that pure element (hexagonal close-packed Ru; diamond-cubic Si) or, if that comes first, where the other element's vacancies cost nothing. Each method has its own limits, which are named as in r²SCAN. These are outer bounds, which ignore antisites, the host's other compounds and any that the guest would form. A relaxation volume is by how much the defect would swell a free crystal, and directions are on the conventional cell's three axes.", "known_errors": "Against measurements, the main method's activation energies with equilibrium vacancies, taken at a pure element's chemical potential or midway between the two and not at these records' narrower limits, were 51% off on average (2.25 eV, and at worst 101% too high, for Mo in MoSi₂) for 10 cases in TiC, ZrC, NbC, NiAl, MoSi₂, TiSi₂, CoSi₂ and TiN, and 9 were too high. That misses our mark for the values. The other functionals erred alike. The cell's size and the search's limits explain a part. The rest, which wasn't tested, is probably that real samples are off stoichiometry, and diffuse by clusters of defects or along boundaries. So diffusion in a real film may be many decades faster. The barrier wasn't checked apart from the other terms. In tests, a final mesh 1.6 times as dense moved 9 barriers by 0.01 eV on average (0.4% of their size, and 0.03 eV at most), and 21 vacancies' formation energies by 0.03 eV on average (1.4% of their size, and 0.13 eV at most). Cells of twice the size moved 14 barriers by 0.09 eV on average (3.0% of their size, and 0.39 eV at most), and 12 vacancies' formation energies by 0.07 eV on average (2.3% of their size, and 0.29 eV at most). VASP in our DFT code's place moved 7 barriers by 0.01 eV on average (0.3% of their size, and 0.02 eV at most), and 4 vacancies' formation energies by 0.01 eV on average (0.3% of their size, and 0.02 eV at most). The search can miss a lower path or form. Of 53 routes that a test searched again, twice as hard and with other potentials, 4 ended with a saddle or a resting form over 0.1 eV lower, and 2 with one that much higher, by up to 23% of the barrier. Binding energies are less sure in proportion. The denser mesh moved 7 of them by 0.03 eV on average (9% of their size, and 0.06 eV at most), and the larger cells moved 10 by 0.04 eV (10%, and 0.14 eV at most).", "doubts": ["Some of these results are doubtful; see the notes after them."], "host": {"name": "CsCl-type RuSi", "structure": "CsCl type", "space_group": "Pm-3m (221)", "r²SCAN lattice constants, Å": [2.914, 2.914, 2.914], "r²SCAN bulk modulus, GPa": 279, "supercell": "108 sites, at least 12.36 Å from their images", "formation energy, eV per atom": {"r²SCAN": -0.65, "PBEsol": -0.71, "RPBE": -0.6, "optB86b-vdW": -0.59}, "r²SCAN mean Bader charges, e": {"Ru": -0.78, "Si": 0.78}, "r²SCAN chemical potentials, in eV from the pure elements'": {"Si-rich": {"Ru": -1.3, "Si": 0.0}}}, "values": {"migration barrier, eV": {"r²SCAN": 2.08, "PBEsol": 2.09, "RPBE": 1.87, "optB86b-vdW": 1.88}, "vacancy's formation energy, eV": {"against pure Si": {"PBEsol": 0.92, "RPBE": 0.47, "optB86b-vdW": 0.6}, "Ru-rich (where Si vacancies cost nothing)": {"r²SCAN": 0.0, "PBEsol": 0.0, "RPBE": 0.0, "optB86b-vdW": 0.0}, "Si-rich": {"PBEsol": 0.92, "RPBE": 0.47, "optB86b-vdW": 0.6}}, "activation energy with equilibrium vacancies, eV": {"Ru-rich (where Si vacancies cost nothing)": {"r²SCAN": 2.4, "PBEsol": 2.37, "RPBE": 2.09, "optB86b-vdW": 2.11}, "Si-rich": {"r²SCAN": 2.67, "PBEsol": 3.29, "RPBE": 2.56, "optB86b-vdW": 2.71}}, "binding energy of the lowest pair, eV": {"r²SCAN": -0.32, "PBEsol": -0.28, "RPBE": -0.22, "optB86b-vdW": -0.23}, "activation energy at a fixed concentration of vacancies, eV": {"r²SCAN": 2.4, "PBEsol": 2.37, "RPBE": 2.09, "optB86b-vdW": 2.11}, "r²SCAN binding energy of a pair 5.05 Å apart, eV": -0.39, "the path's highest hop that moves the guest": {"in which": "the guest moves 2.76 Å", "its top over the lowest pair, eV": {"r²SCAN": 1.34, "PBEsol": 1.4, "RPBE": 1.26, "optB86b-vdW": 1.25}}, "directions": "That barrier is for travel in all three dimensions."}, "rates": {"about": "Each is log₁₀ of a rate in s⁻¹, as ν exp(−E/kT) with that functional's energy. ν is 6.9 THz, the frequency in a sine-shaped well of the limiting hop's r²SCAN height, length and mass. That leaves out the entropy and the number of equivalent hops, which can add two or more decades, and an error of 0.1 eV is 0.75 decades at 400 °C.", "one pair's passages over the highest saddle": {"100 °C": {"r²SCAN": -15.2, "PBEsol": -15.4, "RPBE": -12.4, "optB86b-vdW": -12.6}, "400 °C": {"r²SCAN": -2.7, "PBEsol": -2.8, "RPBE": -1.2, "optB86b-vdW": -1.2}, "800 °C": {"r²SCAN": 3.1, "PBEsol": 3.0, "RPBE": 4.1, "optB86b-vdW": 4.0}}}, "the lowest form, in r²SCAN": {"form": "The guest is on a site of Si, 0.01 Å from its centre. Empty site: Si (4.1 Å from the guest).", "guest's nearest atoms' distances, Å": {"Ru": [2.51, 2.51, 2.55, 2.55, 2.55, 2.55, 2.55, 2.55], "Si": [2.84, 2.84, 2.85, 2.85, 2.86, 2.87]}, "guest's Bader charge, e": 1.57, "guest's Bader volume, Å³": 2.3, "guest's moment, μB": 0.0, "relaxation volume, Å³": -9.9, "atoms around the guest (x y z from it, Å)": "Ru 1.43 -1.49 1.42; Ru 1.43 1.49 1.42; Ru -1.49 -1.46 1.46; Ru -1.47 1.46 -1.47; Ru -1.47 -1.46 -1.48; Ru -1.48 1.46 1.46; Ru 1.47 1.46 -1.49; Ru 1.47 -1.46 -1.49; Si 0.01 -2.84 0.01; Si 0.01 2.84 0.01; Si 0.09 0.00 2.84; Si 2.85 0.00 0.08; Si -2.86 0.00 -0.01; Si 0.00 0.00 -2.87"}, "the highest saddle, in r²SCAN": {"on a hop in which": "an atom of Si moves 2.73 Å", "that atom's nearest atoms' distances, Å": {"Ru": [2.21, 2.21, 2.23, 2.23]}, "guest's nearest atoms' distances, Å": {"Ru": [2.52, 2.52, 2.54, 2.54, 2.56, 2.56, 2.59, 2.59], "Si": [2.8, 2.88, 2.88, 2.89, 2.93, 3.26]}, "guest's Bader charge, e": 1.52, "guest's Bader volume, Å³": 2.6, "guest's moment, μB": 0.0, "relaxation volume, Å³": -2.9, "atoms around the guest (x y z from it, Å)": "Ru 1.45 -1.41 1.50; Ru 1.45 -1.41 -1.50; Ru 1.43 1.51 1.46; Ru 1.43 1.51 -1.46; Ru -1.50 -1.33 1.59; Ru -1.50 -1.33 -1.59; Ru -1.51 1.51 1.46; Ru -1.51 1.51 -1.46; Si 2.80 0.01 0.00; Si 0.00 0.05 2.88; Si 0.00 0.05 -2.88; Si -0.05 2.89 0.00; Si -2.93 -0.02 0.00; Si -1.56 -2.86 0.00"}, "path": {"about": "Energies here are r²SCAN's with the quicker settings, over form A, which is the lowest with the final ones. These hops can be repeated without end, and each round advances the guest by 2.06 Å along [1 0 -1] on average.", "forms": {"A": {"energy, eV": 0.0, "form": "The guest is on a site of Si, 0.01 Å from its centre. Empty site: Si (4.1 Å from the guest)."}, "B": {"energy, eV": 0.38, "form": "The guest is on a site of Si, 0.08 Å from its centre. Empty site: Si (2.8 Å from the guest)."}}, "hops": [{"from": "A", "to": "B", "in which": "an atom of Si moves 2.73 Å", "top, eV": 2.08}, {"from": "B", "to": "B", "in which": "the guest moves 2.76 Å", "top, eV": 1.36}, {"from": "B", "to": "A", "in which": "an atom of Si moves 2.73 Å", "top, eV": 2.08}]}, "notes_on_the_results": {"doubts": ["In r²SCAN the guest and a vacancy on the Si sites still repel by 0.39 eV when 5.05 Å apart. If that comes from the cell's size, that site's solution, binding and activation energies are off by up to as much."]}, "run_times": ["r²SCAN relaxation of the perfect supercell, in our DFT code (108 atoms): 90 s on 16 vCPUs (Intel Xeon).", "r²SCAN single points at the full cutoff, on the fine mesh with a search for lower electronic states, and on the coarse mesh, in our DFT code, 7 runs (107 to 108 atoms): 40 to 42 s each on one H100.", "single points in PBEsol, RPBE, optB86b-vdW, in our DFT code, 4 runs (107 to 108 atoms): 11 to 23 s each on one H100.", "relaxations of a reference crystal or molecule in each functional, in our DFT code, 8 runs (2 to 8 atoms): 6 to 18 s each on 8 vCPUs (AMD EPYC, Intel Xeon).", "a search for forms and paths with the learned potential PET-OMat-S 1.0, which only proposes structures (107 atoms): 319 s on 8 vCPUs (Intel Xeon).", "a stretch of the search for the lowest path, which is many r²SCAN relaxations and elastic bands, in our DFT code (107 atoms): 62 s on one H100.", "a search for single sites' forms with the learned potential PET-OMat-S 1.0, which only proposes structures, 2 runs (107 to 108 atoms): 46 to 144 s each on 4 vCPUs (AMD EPYC, Intel Xeon).", "r²SCAN relaxations of one site, in our DFT code, 2 runs (107 to 108 atoms): 48 to 81 s each on 8 vCPUs (AMD EPYC, AMD EPYC 9755)."]}